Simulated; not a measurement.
{"formula": "NaZnAsO4", "space_group": "P6_3", "property": "refractive index and optical absorption", "method": {"name": "r²SCAN by independent particles, moved to HSE06's gap, without excitons, local fields, phonons or spin–orbit coupling", "program": "dft", "known_error": "In our tests on 54 crystals with direct gaps over 1.2 eV, it missed the refractive index measured below the gap by 3% on average, while Abbe numbers were about a quarter too high, and absorption near the edge was often only half the measured."}, "notes": ["The remaining notes are on the crystal's structure and ground state.", "The gap in r²SCAN is typically 20 to 30% too narrow, by our tests."], "values": {"refractive_index_at_long_wavelengths": 1.66, "electronic_permittivity": 2.75, "refractive_index_at_589_nm": 1.68, "refractive_index_at_589_nm_by_polarisation": {"across c": 1.69, "along c": 1.66}, "birefringence_at_long_wavelengths": 0.027, "birefringence_at_589_nm": 0.028, "abbe_number": 46, "onset_of_direct_absorption_at_1_per_μm_eV": 5.28, "onset_above_band_gap_eV": 0.31, "onset_of_direct_absorption_at_10_per_μm_eV": 5.83, "direct_absorption_at_589_nm_per_μm": 0, "efficiency_of_an_ideal_solar_cell_0.5_μm_thick_by_direct_absorption_percent": 0.0}, "structure": {"cell": {"a": 8.976, "c": 8.203}, "sites": [["Na", "2a", 0, 0, 0], ["Na", "2b", "1/3", "2/3", 0.0116], ["Na", "2b", "1/3", "2/3", 0.4271], ["Zn", "6c", 0.0154, 0.3392, 0.3058], ["As", "6c", 0.028, 0.3417, 0.6993], ["O", "6c", 0.0969, 0.8749, 0.2059], ["O", "6c", 0.0996, 0.5703, 0.2213], ["O", "6c", 0.1317, 0.3957, 0.5188], ["O", "6c", 0.1836, 0.412, 0.844]], "relaxed_in": "r²SCAN", "starting_structure": "a calculated one from the Materials Project"}, "ground_state": {"method": "r²SCAN", "program": "dft", "energy_above_hull_meV_per_atom": 0, "magnetic_order": "none"}, "notes_on_the_results": {"notes": ["Every transition is moved up by 1.30 eV, which makes the least direct gap 4.96 eV, as in HSE06. That is also its band gap.", "The transition across r²SCAN's least direct gap, at Γ, is forbidden or nearly so: its Kane energy 2|p|²/m is under 0.01 eV. The first transition at that point whose mean Kane energy is 1 eV or more lies 0.31 eV higher.", "Direct absorption that is under 1 per μm, but can still matter in a thick piece, begins at the least direct gap of 4.96 eV.", "Up to 12 eV, the mean ε₂, smoothed by 0.1 eV, has peaks of 1.6 at 7.9 eV and 1.9 at 9.0 eV.", "The onsets share the error of HSE06's gap. In our tests on crystals other than halides to which it gave 4 to 6 eV, HSE06 missed 14 measured band gaps by 0.4 eV on average, nearly always too narrow, and 28 edges of absorption by as much, either way."]}, "run_times": {"this_property": ["HSE06 single point with band energies (42 atoms, 3×3×3 k-mesh, bands at 4 k-points): 91 s on 32 vCPUs (Intel Xeon).", "r²SCAN single point with independent-particle optics (42 atoms, 4×4×4 k-mesh, 303 bands, k·p interpolation between the k-points): 75 s on 16 vCPUs (Intel Xeon).", "r²SCAN single point with independent-particle optics (42 atoms, 4×4×4 k-mesh, 1 k-point for the optics, 72 empty bands): 39 s on 16 vCPUs (Intel Xeon).", "Together these used 79 vCPU-minutes."]}}